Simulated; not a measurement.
{"formula": "Ni3Zn2Al2", "space_group": "R-3m", "property": "relaxed structure and formation energy", "method": {"name": "r²SCAN", "program": "dft", "known_error": "On alloys and other crystals with few anions or none in our tests, it missed measured formation enthalpies by 0.05 eV per atom and volumes by 1.5% on average. Its competing phases and elements may have used any of our builds. Put on one zero, their energies agreed within 0.13 meV per atom in nine of ten, but about one magnetic run in fifty ended in another state."}, "notes": ["A learned potential took the relaxation's first steps, and DFT finished it. No distortion of lower symmetry was looked for, except any that an order of spins or orbitals brings, so the crystal may be unstable against one.", "The hull is built from a list of measured and predicted phases of these elements, in the same method. Most of those were relaxed by a learned potential and then loosely by DFT, which in a few left the potential's cell as it was.", "In our tests the cohesive energies of 22 transition metals missed by 0.4 eV per atom on average, and a compound carries its elements' errors in proportion.", "The states at the Fermi level are averaged over about 0.1 eV.", "A label such as Ni1 counts that element's sites, in the structure's order.", "The formation energy is relative to ferromagnetic fcc Ni, hcp Zn and fcc Al.", "Our list of phases has no other structure of this formula, so none was compared."], "values": {"formation_energy_eV_per_atom": -0.424, "energy_above_hull_meV_per_atom": 58, "cohesive_energy_eV_per_atom": 3.86, "band_gap_eV": 0.0, "states_at_fermi_level_per_eV_per_atom": 0.29, "unenhanced_sommerfeld_coefficient_mJ_per_K2_per_mol_of_atoms": 0.68, "density_g_per_cm3": 6.71, "volume_Å3_per_atom": 12.76, "magnetic_order": "none", "dimensions_of_bonding": 3, "is_polar": false, "nearest_neighbours_Å": {"Ni–Al": 2.36, "Ni–Zn": 2.46}, "neighbours": {"Ni1": "6 Al at 2.51 Å, 2 Zn at 2.53 Å and 6 Ni at 2.72 Å", "Ni2": "4 Al (3 at 2.36 and 1 at 2.42 Å), 4 Zn (1 at 2.46 and 3 at 2.56 Å) and 3 Ni at 2.72 Å", "Zn": "5 Ni (1 at 2.46, 1 at 2.53 and 3 at 2.56 Å), 3 Zn at 2.69 Å and 3 Al at 2.78 Å", "Al": "7 Ni (3 at 2.36, 1 at 2.42 and 3 at 2.51 Å) and 3 Zn at 2.78 Å"}, "shortest_distances_of_other_pairs_Å": {"Al–Al": 3.03}, "lowest_mixture_of_other_formulas": [{"formula": "Ni3ZnAl2", "space_group": "P4/mmm", "share_of_atoms": 0.486, "formation_energy_eV_per_atom": -0.537, "structure_is_from": "Alexandria"}, {"formula": "Ni16Zn53", "space_group": "Cmce", "share_of_atoms": 0.266, "formation_energy_eV_per_atom": -0.201, "structure_is_from": "the Materials Project"}, {"formula": "NiAl", "space_group": "Pm-3m", "share_of_atoms": 0.247, "formation_energy_eV_per_atom": -0.676, "structure_is_from": "the Materials Project"}], "energy_above_that_mixture_meV_per_atom": 58}, "structure": {"cell": {"a": 4.007, "c": 19.272}, "sites": [["Ni", "3a", 0, 0, 0], ["Ni", "6c", 0, 0, 0.2588], ["Zn", "6c", 0, 0, 0.1312], ["Al", "6c", 0, 0, 0.3841]], "relaxed_in": "r²SCAN", "before_relaxation": {"source": "a calculated one from the Alexandria database", "space_group": "R-3m", "cell": {"a": 4.053, "c": 19.52}, "sites": [["Ni", "3a", 0, 0, 0], ["Ni", "6c", 0, 0, 0.2591], ["Zn", "6c", 0, 0, 0.1314], ["Al", "6c", 0, 0, 0.3842]]}}, "notes_on_the_results": {"notes": ["No lower state came from starting with parallel spins."]}, "run_times": {"relaxation_and_ground_state": ["The learned potential PET-OMat, first guess at the structure, which DFT may not use (7 atoms): 9 s on 4 vCPUs (AMD EPYC).", "r²SCAN single point, 5 runs (7 atoms): from 6 s (392 k-points, light settings) to 15 s (1,323 k-points) on 4 vCPUs (AMD EPYC), summing to 48 s.", "r²SCAN relaxation (7 atoms, 500 k-points, 5 steps): 13 s on 4 vCPUs (AMD EPYC).", "r²SCAN single point with band energies (7 atoms, 500 k-points, bands at 264 k-points): 16 s on 4 vCPUs (AMD EPYC).", "Together these used 5.7 vCPU-minutes."]}}